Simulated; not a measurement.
{"formula": "ZnCr2O4", "space_group": "Fd-3m", "property": "the band gap in LAK, TASK, mTASK or HLE17, semilocal stand-ins for a hybrid", "method": {"name": "a meta-GGA made for gaps, starting from the crystal as relaxed in r²SCAN+U (U = 1 eV on Cr)", "program": "VASP 6.6.1", "settings": {"functional": "mTASK"}, "run_in": "mTASK", "in_general": "Each meta-GGA is self-consistent on the ground state's structure and magnetic order, without spin–orbit coupling. In our tests against measured gaps, mean errors for s–p semiconductors and wide-gap insulators were: TASK +0.1 and −0.5 eV, mTASK +0.4 and +0.5, LAK −0.2 and −2.4, HLE17 −0.3 and −1.7, and r²SCAN −0.6 and −2.5. All were low for oxides with empty d shells, and TASK averaged −0.7 in oxides and fluorides. VASP gives the levels, and our own scripts find the band edges. Any check in GPAW calls Libxc through a wrapper of our own for LAK and HLE17, and makes some of its PAW files afresh."}, "values": {"band_gap_in_mTASK_in_eV": 3.04, "excess_of_the_least_direct_gap_over_the_band_gap_in_mTASK_in_eV": 0}, "structure": {"origin_choice": 2, "cell": {"a": 8.33}, "sites": [["Zn", "8a", 0.125, 0.125, 0.125], ["Cr", "16d", 0.5, 0.5, 0.5], ["O", "32e", 0.2611, 0.2611, 0.2611]], "relaxed_in": "r²SCAN+U (U = 1 eV on Cr)", "starting_structure": "a measured one from the Crystallography Open Database"}, "notes_on_the_results": {"notes": ["Band gap in mTASK, by VASP, on the structure and in the magnetic order that r²SCAN+U gave: 3.04 eV, direct. That is in the zone of the magnetic cell, which is twice as large as the crystal's primitive cell and folds its bands.", "Band gap in r²SCAN+U itself, by our DFT code in the ground state: 3.09 eV, direct.", "Moments within atomic spheres in mTASK: Cr 2.58 μB (r²SCAN+U has 2.43)."]}, "run_times": {"this_calculation": ["VASP, mTASK ground state and band-edge search, including its r²SCAN start (28 atoms, 36 k-points, spin-polarised): 89 min on 16 vCPUs (Intel Xeon)."]}}